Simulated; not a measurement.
{"fragment": "SiF4", "formula": "SiF4", "face": "Ru(0001)", "about": "Part of a network of reactions for the thermal atomic layer deposition of Ru on itself. The slab was cut from the crystal at rev-vdW-DF2's lattice (a = 2.711, c = 4.276 Å), and is 6.4 Å thick, with its lowest 50% of atoms held. In rev-vdW-DF2's tests of this slab with Cl, CO and an adatom, a finer k-mesh than the energies' moved an energy of adsorption by up to 0.01 eV (0.5%), a wider cell (where the site was the same) by 0.01 eV (0.6%), and more held layers by 0.07 eV (3.3%), where the percentages are of those energies' mean size.", "method": "Plane-wave PAW DFT. rev-vdW-DF2 made the structures and vibrations, from starts that learned potentials proposed, and r²SCAN+rVV10, optB88-vdW and RPBE are single points on those structures. optB88-vdW is close kin to rev-vdW-DF2, so their agreement shows little, and RPBE has no dispersion, so it binds large fragments too weakly. A star marks what is adsorbed. Each fragment is alone in its cell on a clean face, where a film that grows is crowded and rough. Energies are electronic, with no zero-point energy unless they say so. The slab is Ru64, with its lowest 32 atoms held, in a cell of 1.02 nm² by 25 Å, with a dipole correction. Its k-mesh is 2×2 shifted for structures and 3×3 shifted for energies, which are extrapolated from a Gaussian smearing of 0.2 eV. Each energy had a search for lower electronic states. rev-vdW-DF2's also tested for a magnet, and the other methods have spin only where it found one. Free molecules and solids were relaxed in rev-vdW-DF2 too, in cells and meshes of their own, and each method has one cutoff for them and the slab. Atoms count as bonded within 1.22 times the sum of their covalent radii plus 0.1 Å, and hollows of different stacking aren't told apart. Wavenumbers are with the slab held still, so by the reduced mass the stretch of a bond to one of its atoms is too low, by up to about half where that atom is much the lighter.", "search": "The learned potential PET-MAD relaxed 112 starts, which were made by bringing the free molecule down onto the face, so a form that lies behind a barrier isn't among them. It then tried 96 changes to the lowest. Another learned potential relaxed 144 more starts. DFT relaxed 5 of the proposed structures.", "known_errors": ["Against 9 binding energies of H, O and small molecules on Ru, Rh and Ir, derived from measurements, the mean absolute error was 0.33 eV (29% of the mean size) in rev-vdW-DF2, 0.49 (43%) in r²SCAN+rVV10, 0.33 (29%) in optB88-vdW and 0.29 (25%) in RPBE. In rev-vdW-DF2, all of them were too strong. RPBE's error is mostly that of NH₃ and two alkanes, which it binds too weakly or not at all. In rev-vdW-DF2, 7 differences between them of over 0.2 eV (0.61 on average) were 25% off, and 100% had the right sign. So rev-vdW-DF2 missed our pass mark (0.2 eV and 25%, with differences under 50% off and 85% right in sign). Trends between faces are barely tested. No measured case had a halogen, a precursor or a large ligand, or was on Mo or a compound.", "A random 75 early fragments were searched again, about three times as hard and from another seed. In rev-vdW-DF2 that found a state over 0.1 eV lower (3% of a mean formation energy) in 6 of them, by at most 0.8 eV. The larger ones among them had had about 50 to 65 starts on PET-MAD, where later ones have 112."], "adsorption_energy_eV": {"reaction": "SiF4(g) → SiF4*", "rev-vdW-DF2": -0.21, "r²SCAN+rVV10": -0.33, "optB88-vdW": -0.3, "RPBE": 0.13, "range": "0.46 eV, 190% of their mean size (0.12 eV without RPBE)", "signs": "differ, but only by RPBE's"}, "formation_energy_eV": {"reaction": "4 HF(g) + SiH4(g) → SiF4* + 4 H2(g)", "rev-vdW-DF2": -5.36, "r²SCAN+rVV10": -5.87, "optB88-vdW": -5.65, "RPBE": -4.5, "range": "1.37 eV, 26% of their mean size (0.51 eV without RPBE)", "signs": "agree"}, "desorption": {"about": "Whole, by detailed balance with an ideal gas, assuming that every collision sticks with no barrier, on 15 sites a nm². It may react sooner. The adsorbate's atoms vibrate harmonically on a rigid slab, with imaginary modes and those under 50 cm⁻¹ raised to that, which understates the entropy of what is loosely bound.", "°C": [200, 300, 400], "rev-vdW-DF2_zero_point_change_on_adsorbing_eV": 0.01, "free_energy_of_adsorption_at_10_Pa_eV": {"rev-vdW-DF2": [0.86, 1.06, 1.27], "r²SCAN+rVV10": [0.74, 0.94, 1.15], "optB88-vdW": [0.77, 0.98, 1.19]}, "log10_rate_constant_per_s": {"rev-vdW-DF2": [13.0, 13.2, 13.3], "r²SCAN+rVV10": [11.7, 12.2, 12.4], "optB88-vdW": [12.2, 12.5, 12.7], "range": [1.3, 1.0, 0.9]}, "unbound_at_this_structure_or_too_weakly_bound_for_a_rate_in": ["RPBE"]}, "in_rev-vdW-DF2": {"bonded": "no bond to the slab", "bonds_to_the_slab_Å": "none, and the nearest contact is 3.30 Å", "own_bonds_Å": {"F1–Si2": 1.58, "Si2–F3": 1.57, "Si2–F4": 1.58, "Si2–F5": 1.58}, "bader_charge_e": -0.08, "bader_charges_e": {"F1": -0.85, "Si2": 3.31, "F3": -0.83, "F4": -0.85, "F5": -0.85}, "work_function_eV": {"clean": 5.3, "with_it": 5.21}, "largest_move_of_a_slab_atom_Å": 0.0, "wavenumbers_cm-1": "16 18 25 33 37 38 247 248 351 362 362 748 967 968 981", "structure_Å": "F1 0.00 0.00 3.31; Si2 0.01 -1.49 3.82; F3 0.01 -1.50 5.40; F4 -1.28 -2.24 3.31; F5 1.30 -2.23 3.30"}, "run_times": ["a search for a fragment's poses with the learned potential PET-MAD (69 atoms): 220 s on 16 vCPUs (AMD EPYC).", "relaxations with a learned potential, and not DFT (69 atoms): 9 s on one shared H100.", "rev-vdW-DF2 relaxation of a slab, 6 runs (64 to 69 atoms): 29 to 780 s each on 16 vCPUs (AMD EPYC, Intel Xeon).", "rev-vdW-DF2 single point on a slab, with a search for lower electronic states, 3 runs (64 to 69 atoms): 18 to 399 s each on 16 vCPUs (AMD EPYC, Intel Xeon).", "r²SCAN+rVV10 single point on a slab, with a search for lower electronic states, 2 runs (64 to 69 atoms): 115 to 157 s each on 16 vCPUs (AMD EPYC).", "optB88-vdW single point on a slab, with a search for lower electronic states, 2 runs (64 to 69 atoms): 35 to 57 s each on 16 vCPUs (AMD EPYC).", "RPBE single point on a slab, with a search for lower electronic states, 2 runs (64 to 69 atoms): 31 to 34 s each on 16 vCPUs (AMD EPYC).", "rev-vdW-DF2 force constants of an adsorbate by finite differences in the DFT code (69 atoms): 684 s on 16 vCPUs (Intel Xeon)."]}